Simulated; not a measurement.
{"formula": "Sr3CaO4", "space_group": "Cmmm", "property": "core-level shift in X-ray photoemission", "of": {"line": "O 1s", "reference": "IrO₂, in space group 136"}, "method": {"name": "r²SCAN without spin–orbit coupling, with a core electron taken out of one atom in a supercell of 64 atoms, and the valence electrons relaxed (ΔSCF). Our own script subtracts the reference crystal's result", "program": "VASP 6.6.1, with our DFT code and pydefect 0.10.1 for a charged supercell's images", "known_error": "In our tests on 16 lines of oxides with a gap, 11 shifts were 0.4 to 1.5 eV above the measured ones, by 1.1 on average, and the others, which were Ti's and those of the narrow-gap Bi₂O₂Se, were up to 0.8 below them."}, "notes": ["The hole leaves the supercell charged. The screening part includes a correction of +0.58 eV for its periodic images, with the electrons' permittivity of 3.5 that our DFT code gives in r²SCAN.", "Counted from the valence band's top, as the known error's measurements of such crystals are too, a shift tells as much of that top as of the atom's charge. Counted from the Fermi level, as most spectra are, the line would lie higher by up to that top's real distance from the conduction band. The top is r²SCAN's, whose error differs between kinds of state, so a small shift between two crystals with unlike tops may be the functional's.", "The sites of O are numbered as the structure lists them, and a value without a site is the mean over its atoms.", "A positive shift is a higher binding energy than the reference's. The initial-state part is from the level's depth in the ground state, and the screening part is positive where the hole is screened less well than in the reference. Satellites, vibrations and surfaces are left out.", "The level's depth is from the crystal's own cell, and the screening part from two runs of the supercell with the same settings, with the hole and without. There the hole's atom is a species of its own, and the others may have softer PAW files.", "The reference was calculated at its measured structure.", "The remaining notes are on the crystal's structure and ground state.", "The gap in r²SCAN is typically 20 to 30% too narrow, by our tests."], "values": {"binding_energy_from_the_valence_band_top_eV": 527.3, "binding_energy_shift_eV": -2.7, "initial_state_part_eV": -4.28, "screening_part_eV": 1.58, "binding_energy_from_the_valence_band_top_by_site_eV": {"O1": 527.36, "O2": 527.24}, "binding_energy_shift_by_site_eV": {"O1": -2.64, "O2": -2.76}, "initial_state_part_by_site_eV": {"O1": -4.21, "O2": -4.35}, "screening_part_by_site_eV": {"O1": 1.56, "O2": 1.59}, "counted_from": "the valence band's top", "reference_counted_from": "the Fermi level"}, "structure": {"cell": {"a": 7.181, "b": 10.146, "c": 3.587}, "sites": [["Sr", "2a", 0, 0, 0], ["Sr", "4f", 0.25, 0.25, 0.5], ["Ca", "2b", 0.5, 0, 0], ["O", "4h", 0.2589, 0, 0.5], ["O", "4i", 0, 0.2551, 0]], "relaxed_in": "r²SCAN", "starting_structure": "a calculated one from the Alexandria database"}, "ground_state": {"method": "r²SCAN", "program": "our DFT code", "energy_above_hull_meV_per_atom": 27, "magnetic_order": "none"}, "run_times": {"this_property": ["Our DFT code, r²SCAN DFPT permittivity and Born charges with their ground state (8 atoms, 80 k-points, further k-points of its own for the field's response): 17 s on 4 vCPUs (AMD EPYC).", "pydefect, image-charge correction: 3 s on 4 vCPUs (AMD EPYC).", "Its runs, timed or not, include those on its reference."]}}